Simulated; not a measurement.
{"series": "Ions by the loss of NMe2 from Ga(NMe2)X2, in the gas", "what_changes": "the ligand X", "about": "These values are gathered from the members' own records, and the series may have further members that aren't given here. A pair of members is compared in the methods that have both. The methods disagree on it if two put it in opposite orders, each by more than any stated margin, and it's otherwise too close to tell if one is within that margin. Signs are counted likewise. A percentage is null where the mean size is within the margin. Agreement between methods doesn't show that they're right.", "quantities": [{"quantity": "the threshold at 0 K of dissociative attachment, with the electron on what is lost, in eV", "methods_and_checks": ["A threshold is the least energy that an electron has to bring for the parts at rest, with no barrier or resonance calculated, and a negative one means that the step gives out energy. Single points in PySCF, in a triple-zeta basis with diffuse functions (quadruple zeta for CCSD(T)), on ωB97X-D3(BJ) structures, with a shared spin–orbit shift and, unless the value is vertical, zero-point energy. A member may never have been made. Each ion has the lowest form that any start reached. Other isomers weren't searched for, and may lie lower. Thresholds of attachment aren't checked against measurements."], "members": [{"member": "e⁻ + GaH2(NMe2) → GaH2 + NMe2⁻ (X = H)", "ωB97M-V": 2.93, "PBE0-D3(BJ)": 2.89, "r²SCAN-D4": 2.82, "B2GP-PLYP-D3(BJ)": 3.06, "CCSD(T)": 3.06}, {"member": "e⁻ + GaMe2(NMe2) → GaMe2 + NMe2⁻ (X = Me)", "ωB97M-V": 2.93, "PBE0-D3(BJ)": 2.87, "r²SCAN-D4": 2.78, "B2GP-PLYP-D3(BJ)": 3.02, "CCSD(T)": 3.06}, {"member": "e⁻ + GaCl2(NMe2) → GaCl2 + NMe2⁻ (X = Cl)", "ωB97M-V": 2.66, "PBE0-D3(BJ)": 2.6, "r²SCAN-D4": 2.5, "B2GP-PLYP-D3(BJ)": 2.78, "CCSD(T)": 2.82}], "agreement": {"margin": 0.05, "all methods": {"on_each_member's_sign": {"agree": 3, "disagree": 0}, "on_each_pair's_order": {"agree": 2, "disagree": 0, "too_close_to_tell": 1}}, "PBE0-D3(BJ) against ωB97M-V": {"on_each_member's_sign": {"agree": 3, "disagree": 0}, "on_each_pair's_order": {"agree": 2, "disagree": 0, "too_close_to_tell": 1}, "mean_difference": -0.0533, "mean_absolute_difference_as_percent_of_the_mean_size": 1.9, "mean_absolute_difference_in_changes_between_members_as_percent_of_their_mean_size": 7.4}, "r²SCAN-D4 against ωB97M-V": {"on_each_member's_sign": {"agree": 3, "disagree": 0}, "on_each_pair's_order": {"agree": 2, "disagree": 0, "too_close_to_tell": 1}, "mean_difference": -0.14, "mean_absolute_difference_as_percent_of_the_mean_size": 4.9, "mean_absolute_difference_in_changes_between_members_as_percent_of_their_mean_size": 18.5}, "B2GP-PLYP-D3(BJ) against ωB97M-V": {"on_each_member's_sign": {"agree": 3, "disagree": 0}, "on_each_pair's_order": {"agree": 2, "disagree": 0, "too_close_to_tell": 1}, "mean_difference": 0.113, "mean_absolute_difference_as_percent_of_the_mean_size": 4.0, "mean_absolute_difference_in_changes_between_members_as_percent_of_their_mean_size": 14.8}, "CCSD(T) against ωB97M-V": {"on_each_member's_sign": {"agree": 3, "disagree": 0}, "on_each_pair's_order": {"agree": 2, "disagree": 0, "too_close_to_tell": 1}, "mean_difference": 0.14, "mean_absolute_difference_as_percent_of_the_mean_size": 4.9, "mean_absolute_difference_in_changes_between_members_as_percent_of_their_mean_size": 11.1}}}, {"quantity": "the threshold at 0 K of dissociative ionisation, in eV", "methods_and_checks": ["A threshold is the least energy that an electron has to bring for the parts at rest, with no barrier or resonance calculated, and a negative one means that the step gives out energy. Single points in PySCF, in a triple-zeta basis with diffuse functions (quadruple zeta for CCSD(T)), on ωB97X-D3(BJ) structures, with a shared spin–orbit shift and, unless the value is vertical, zero-point energy. A member may never have been made. Each ion has the lowest form that any start reached. Other isomers weren't searched for, and may lie lower. The check that follows covers only the members that are marked as within it. On 16 measured thresholds of dissociative ionisation (of halomethanes, three hydrides and three carbonyls), ωB97M-V is off by a mean of 0.25 eV (2.1%), which passes the limit of 3% that was set beforehand, as do its trends."], "members": [{"member": "e⁻ + GaH2(NMe2) → GaH2⁺ + NMe2 + 2 e⁻ (X = H)", "ωB97M-V": 10.36, "PBE0-D3(BJ)": 10.33, "r²SCAN-D4": 10.38, "B2GP-PLYP-D3(BJ)": 10.47, "CCSD(T)": 10.57}, {"member": "e⁻ + GaMe2(NMe2) → GaMe2⁺ + NMe2 + 2 e⁻ (X = Me)", "ωB97M-V": 9.28, "PBE0-D3(BJ)": 9.18, "r²SCAN-D4": 9.18, "B2GP-PLYP-D3(BJ)": 9.35, "CCSD(T)": 9.53}, {"member": "e⁻ + GaCl2(NMe2) → GaCl2⁺ + NMe2 + 2 e⁻ (X = Cl)", "ωB97M-V": 11.26, "PBE0-D3(BJ)": 11.18, "r²SCAN-D4": 11.17, "B2GP-PLYP-D3(BJ)": 11.35, "CCSD(T)": 11.45}], "agreement": {"margin": 0.05, "all methods": {"on_each_member's_sign": {"agree": 3, "disagree": 0}, "on_each_pair's_order": {"agree": 3, "disagree": 0}}, "PBE0-D3(BJ) against ωB97M-V": {"on_each_member's_sign": {"agree": 3, "disagree": 0}, "on_each_pair's_order": {"agree": 3, "disagree": 0}, "mean_difference": -0.07, "mean_absolute_difference_as_percent_of_the_mean_size": 0.7, "mean_absolute_difference_in_changes_between_members_as_percent_of_their_mean_size": 3.5}, "r²SCAN-D4 against ωB97M-V": {"on_each_member's_sign": {"agree": 3, "disagree": 0}, "on_each_pair's_order": {"agree": 3, "disagree": 0}, "mean_difference": -0.0567, "mean_absolute_difference_as_percent_of_the_mean_size": 0.7, "mean_absolute_difference_in_changes_between_members_as_percent_of_their_mean_size": 6.1}, "B2GP-PLYP-D3(BJ) against ωB97M-V": {"on_each_member's_sign": {"agree": 3, "disagree": 0}, "on_each_pair's_order": {"agree": 3, "disagree": 0}, "mean_difference": 0.09, "mean_absolute_difference_as_percent_of_the_mean_size": 0.9, "mean_absolute_difference_in_changes_between_members_as_percent_of_their_mean_size": 2.0}, "CCSD(T) against ωB97M-V": {"on_each_member's_sign": {"agree": 3, "disagree": 0}, "on_each_pair's_order": {"agree": 3, "disagree": 0}, "mean_difference": 0.217, "mean_absolute_difference_as_percent_of_the_mean_size": 2.1, "mean_absolute_difference_in_changes_between_members_as_percent_of_their_mean_size": 3.0}}}, {"quantity": "the threshold at 0 K of dissociative attachment, with the electron on what remains, in eV", "methods_and_checks": ["A threshold is the least energy that an electron has to bring for the parts at rest, with no barrier or resonance calculated, and a negative one means that the step gives out energy. Single points in PySCF, in a triple-zeta basis with diffuse functions (quadruple zeta for CCSD(T)), on ωB97X-D3(BJ) structures, with a shared spin–orbit shift and, unless the value is vertical, zero-point energy. A member may never have been made. Each ion has the lowest form that any start reached. Other isomers weren't searched for, and may lie lower. Thresholds of attachment aren't checked against measurements."], "members": [{"member": "e⁻ + GaH2(NMe2) → GaH2⁻ + NMe2 (X = H)", "ωB97M-V": 2.22, "PBE0-D3(BJ)": 2.17, "r²SCAN-D4": 2.12, "B2GP-PLYP-D3(BJ)": 2.45, "CCSD(T)": 2.38}, {"member": "e⁻ + GaMe2(NMe2) → GaMe2⁻ + NMe2 (X = Me)", "ωB97M-V": 2.42, "PBE0-D3(BJ)": 2.38, "r²SCAN-D4": 2.3, "B2GP-PLYP-D3(BJ)": 2.55, "CCSD(T)": 2.52}, {"member": "e⁻ + GaCl2(NMe2) → GaCl2⁻ + NMe2 (X = Cl)", "ωB97M-V": 0.02, "PBE0-D3(BJ)": 0.02, "r²SCAN-D4": -0.05, "B2GP-PLYP-D3(BJ)": 0.21, "CCSD(T)": 0.24}], "agreement": {"margin": 0.05, "all methods": {"on_each_member's_sign": {"agree": 2, "disagree": 0, "too_close_to_tell": 1}, "on_each_pair's_order": {"agree": 3, "disagree": 0}}, "PBE0-D3(BJ) against ωB97M-V": {"on_each_member's_sign": {"agree": 2, "disagree": 0, "too_close_to_tell": 1}, "on_each_pair's_order": {"agree": 3, "disagree": 0}, "mean_difference": -0.03, "mean_absolute_difference_as_percent_of_the_mean_size": 1.9, "mean_absolute_difference_in_changes_between_members_as_percent_of_their_mean_size": 2.1}, "r²SCAN-D4 against ωB97M-V": {"on_each_member's_sign": {"agree": 2, "disagree": 0, "too_close_to_tell": 1}, "on_each_pair's_order": {"agree": 3, "disagree": 0}, "mean_difference": -0.0967, "mean_absolute_difference_as_percent_of_the_mean_size": 6.2, "mean_absolute_difference_in_changes_between_members_as_percent_of_their_mean_size": 2.1}, "B2GP-PLYP-D3(BJ) against ωB97M-V": {"on_each_member's_sign": {"agree": 2, "disagree": 0, "too_close_to_tell": 1}, "on_each_pair's_order": {"agree": 3, "disagree": 0}, "mean_difference": 0.183, "mean_absolute_difference_as_percent_of_the_mean_size": 11.8, "mean_absolute_difference_in_changes_between_members_as_percent_of_their_mean_size": 4.2}, "CCSD(T) against ωB97M-V": {"on_each_member's_sign": {"agree": 2, "disagree": 0, "too_close_to_tell": 1}, "on_each_pair's_order": {"agree": 3, "disagree": 0}, "mean_difference": 0.16, "mean_absolute_difference_as_percent_of_the_mean_size": 10.3, "mean_absolute_difference_in_changes_between_members_as_percent_of_their_mean_size": 5.0}}}]}